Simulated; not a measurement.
{"formula": "GdFe3(BO3)4", "space_group": "R32", "property": "magnetic order and moments", "units": {"net spin moment": "μB per formula unit", "spin moment of Gd": "μB", "spin moment of Fe": "μB"}, "notes": ["An atom's calculated moment is the spin within a sphere whose radius is about 0.4 of its shortest bond. That isn't what is measured: in an ionic crystal it leaves out part of the ion's spin, a tenth in one test. So no difference from a measured moment is worked out.", "The measured volume is a single paper's, mostly at room temperature, and other papers' can differ from it by 1 or 2%.", "A ground state's magnetic order is among collinear orders.", "A ground state's net spin moment is of the spins alone.", "A ground state's spin moment of Gd is of the spin within an atomic sphere.", "A ground state's spin moment of Fe is of the spin within an atomic sphere.", "A hybrid's magnetic order is among a few collinear orders from r²SCAN's search.", "The starting structure is a measured one from the Crystallography Open Database, with 20 atoms in the primitive cell.", "The ground states with a U are in r²SCAN+U (U = 2.5 eV on Fe) and PBE+U (U = 3.5 eV on Fe).", "Each ground state has the lowest of a few collinear magnetic orders, which needn't be the real crystal's.", "A method without structure_from relaxed the crystal itself. Its time sums all of its runs on this crystal, with any search of magnetic orders. A method with structure_from starts from that ground state, whose runs its time leaves out, and so does one with relaxed_again_from, which then relaxes the crystal by its own method. Runs on elements and free atoms, which many crystals share, are mostly left out too. Machines differ, so like runs' times can differ severalfold. K-points are counted before symmetry."], "calculated": {"the local density approximation": [{"method": "LDA", "program": "our DFT code", "qualified_as": {"net spin moment": "in its own antiferromagnetic order"}, "values": {"magnetic order": "antiferromagnetic", "net spin moment": 0.0, "spin moment of Gd": 6.78, "spin moment of Fe": 3.63}, "volume_above_measured_percent": -2.7, "vCPU_hours": 0.92, "longest_run": "Our DFT code, LDA single point with band energies (40 atoms, 5×5×5 k-mesh, bands at 18 k-points, spin-polarised): 51 s on 16 vCPUs (Intel Xeon)"}], "GGAs": [{"method": "AM05", "program": "VASP 6.6.1", "qualified_as": {"net spin moment": "in its own antiferromagnetic order"}, "values": {"magnetic order": "antiferromagnetic", "net spin moment": 0.0, "spin moment of Gd": 6.81, "spin moment of Fe": 3.74}, "volume_above_measured_percent": 1.4}, {"method": "BLYP", "program": "our DFT code", "qualified_as": {"net spin moment": "in its own antiferromagnetic order"}, "values": {"magnetic order": "antiferromagnetic", "net spin moment": 0.0, "spin moment of Gd": 6.82, "spin moment of Fe": 3.78}, "volume_above_measured_percent": 7.4, "vCPU_hours": 1.0, "longest_run": "Our DFT code, BLYP single point with band energies (40 atoms, 108 k-points, bands at 61 k-points, spin-polarised): 55 s on 16 vCPUs (AMD EPYC)"}, {"method": "PBE", "program": "VASP 6.6.1", "qualified_as": {"net spin moment": "in its own antiferromagnetic order"}, "values": {"magnetic order": "antiferromagnetic", "net spin moment": 0.0, "spin moment of Gd": 6.82, "spin moment of Fe": 3.79}, "volume_above_measured_percent": 4.5}, {"method": "PBE", "program": "our DFT code", "qualified_as": {"net spin moment": "in its own antiferromagnetic order"}, "values": {"magnetic order": "antiferromagnetic", "net spin moment": 0.0, "spin moment of Gd": 6.82, "spin moment of Fe": 3.78}, "volume_above_measured_percent": 4.5, "vCPU_hours": 1.3, "longest_run": "Our DFT code, PBE single point with band energies (40 atoms, 108 k-points, bands at 48 k-points, spin-polarised): 76 s on 16 vCPUs (AMD EPYC)"}, {"method": "PBEsol", "program": "our DFT code", "qualified_as": {"net spin moment": "in its own antiferromagnetic order"}, "values": {"magnetic order": "antiferromagnetic", "net spin moment": 0.0, "spin moment of Gd": 6.8, "spin moment of Fe": 3.73}, "volume_above_measured_percent": 0.8, "vCPU_hours": 1.0, "longest_run": "Our DFT code, PBEsol single point with band energies (40 atoms, 108 k-points, bands at 47 k-points, spin-polarised): 63 s on 16 vCPUs (AMD EPYC)"}, {"method": "PBEsol", "program": "VASP 6.6.1", "qualified_as": {"net spin moment": "in its own antiferromagnetic order"}, "values": {"magnetic order": "antiferromagnetic", "net spin moment": 0.0, "spin moment of Gd": 6.8, "spin moment of Fe": 3.73}, "volume_above_measured_percent": 0.8}, {"method": "revPBE", "program": "our DFT code", "qualified_as": {"net spin moment": "in its own antiferromagnetic order"}, "values": {"magnetic order": "antiferromagnetic", "net spin moment": 0.0, "spin moment of Gd": 6.83, "spin moment of Fe": 3.82}, "volume_above_measured_percent": 6.9, "vCPU_hours": 1.0, "longest_run": "Our DFT code, revPBE single point with band energies (40 atoms, 108 k-points, bands at 43 k-points, spin-polarised): 46 s on 16 vCPUs (AMD EPYC)"}, {"method": "RPBE", "program": "our DFT code", "qualified_as": {"net spin moment": "in its own antiferromagnetic order"}, "values": {"magnetic order": "antiferromagnetic", "net spin moment": 0.0, "spin moment of Gd": 6.83, "spin moment of Fe": 3.83}, "volume_above_measured_percent": 7.8, "vCPU_hours": 1.1, "longest_run": "Our DFT code, RPBE single point with band energies (40 atoms, 108 k-points, bands at 37 k-points, spin-polarised): 48 s on 16 vCPUs (AMD EPYC)"}], "GGAs with dispersion forces": [{"method": "BEEF-vdW", "program": "VASP 6.6.1", "qualified_as": {"net spin moment": "in its own antiferromagnetic order"}, "values": {"magnetic order": "antiferromagnetic", "net spin moment": 0.0, "spin moment of Gd": 6.84, "spin moment of Fe": 3.83}, "volume_above_measured_percent": 5.7}, {"method": "optB86b-vdW", "program": "VASP 6.6.1", "qualified_as": {"net spin moment": "in its own antiferromagnetic order"}, "values": {"magnetic order": "antiferromagnetic", "net spin moment": 0.0, "spin moment of Gd": 6.82, "spin moment of Fe": 3.77}, "volume_above_measured_percent": 2.3}, {"method": "optB88-vdW", "program": "VASP 6.6.1", "qualified_as": {"net spin moment": "in its own antiferromagnetic order"}, "values": {"magnetic order": "antiferromagnetic", "net spin moment": 0.0, "spin moment of Gd": 6.82, "spin moment of Fe": 3.77}, "volume_above_measured_percent": 3.1}, {"method": "PBE+D3", "program": "our DFT code", "qualified_as": {"net spin moment": "in its own antiferromagnetic order"}, "caution": "Some of these results are doubtful; see the notes after them.", "values": {"magnetic order": "antiferromagnetic", "net spin moment": 0.0, "spin moment of Gd": 6.81, "spin moment of Fe": 3.77}, "volume_above_measured_percent": 2.9, "vCPU_hours": 1.2, "longest_run": "Our DFT code, PBE+D3 single point with band energies (40 atoms, 108 k-points, bands at 48 k-points, spin-polarised): 58 s on 16 vCPUs (Intel Xeon)", "notes_on_the_results": {"notes": ["D3's coefficients change steeply with this crystal's size, which may have given it a false cell, energy, modulus or magnetic order."]}}, {"method": "rev-vdW-DF2", "program": "VASP 6.6.1", "qualified_as": {"net spin moment": "in its own antiferromagnetic order"}, "values": {"magnetic order": "antiferromagnetic", "net spin moment": 0.0, "spin moment of Gd": 6.81, "spin moment of Fe": 3.76}, "volume_above_measured_percent": 2.6}, {"method": "revPBE+D3", "program": "our DFT code", "qualified_as": {"net spin moment": "in its own antiferromagnetic order"}, "caution": "Some of these results are doubtful; see the notes after them.", "values": {"magnetic order": "antiferromagnetic", "net spin moment": 0.0, "spin moment of Gd": 6.82, "spin moment of Fe": 3.79}, "volume_above_measured_percent": 3.5, "vCPU_hours": 0.96, "longest_run": "Our DFT code, revPBE+D3 single point with band energies (40 atoms, 108 k-points, bands at 37 k-points, spin-polarised): 58 s on 16 vCPUs (AMD EPYC)", "notes_on_the_results": {"notes": ["D3's coefficients change steeply with this crystal's size, which may have given it a false cell, energy, modulus or magnetic order."]}}, {"method": "rVV10", "program": "VASP 6.6.1", "qualified_as": {"net spin moment": "in its own antiferromagnetic order"}, "values": {"magnetic order": "antiferromagnetic", "net spin moment": 0.0, "spin moment of Gd": 6.81, "spin moment of Fe": 3.76}, "volume_above_measured_percent": 4.8}, {"method": "vdW-DF-cx", "program": "VASP 6.6.1", "qualified_as": {"net spin moment": "in its own antiferromagnetic order"}, "values": {"magnetic order": "antiferromagnetic", "net spin moment": 0.0, "spin moment of Gd": 6.81, "spin moment of Fe": 3.76}, "volume_above_measured_percent": 1.6}, {"method": "vdW-DF2", "program": "VASP 6.6.1", "qualified_as": {"net spin moment": "in its own antiferromagnetic order"}, "values": {"magnetic order": "antiferromagnetic", "net spin moment": 0.0, "spin moment of Gd": 6.82, "spin moment of Fe": 3.78}, "volume_above_measured_percent": 8.7}, {"method": "vdW-DF3-opt2", "program": "VASP 6.6.1", "qualified_as": {"net spin moment": "in its own antiferromagnetic order"}, "values": {"magnetic order": "antiferromagnetic", "net spin moment": 0.0, "spin moment of Gd": 6.81, "spin moment of Fe": 3.75}, "volume_above_measured_percent": 2.1}], "meta-GGAs": [{"method": "LAK", "program": "VASP 6.6.1", "qualified_as": {"net spin moment": "in its own antiferromagnetic order"}, "values": {"magnetic order": "antiferromagnetic", "net spin moment": 0.0, "spin moment of Gd": 6.95, "spin moment of Fe": 4.02}, "volume_above_measured_percent": 3.6}, {"method": "r²SCAN", "program": "our DFT code", "qualified_as": {"net spin moment": "in its own antiferromagnetic order"}, "values": {"magnetic order": "antiferromagnetic", "net spin moment": 0.0, "spin moment of Gd": 6.9, "spin moment of Fe": 3.95}, "volume_above_measured_percent": 1.6, "vCPU_hours": 0.99, "longest_run": "Our DFT code, r²SCAN single point with band energies (40 atoms, 108 k-points, bands at 43 k-points, spin-polarised): 40 s on 16 vCPUs (AMD EPYC)"}, {"method": "r²SCAN", "program": "VASP 6.6.1", "qualified_as": {"net spin moment": "in its own antiferromagnetic order"}, "values": {"magnetic order": "antiferromagnetic", "net spin moment": 0.0, "spin moment of Gd": 6.9, "spin moment of Fe": 3.95}, "volume_above_measured_percent": 1.5}, {"method": "r²SCAN+D3", "program": "our DFT code", "qualified_as": {"net spin moment": "in its own antiferromagnetic order"}, "values": {"magnetic order": "antiferromagnetic", "net spin moment": 0.0, "spin moment of Gd": 6.9, "spin moment of Fe": 3.94}, "volume_above_measured_percent": 0.9, "vCPU_hours": 1.1, "longest_run": "Our DFT code, r²SCAN+D3 single point with band energies (40 atoms, 108 k-points, bands at 27 k-points, spin-polarised): 50 s on 16 vCPUs (Intel Xeon)"}, {"method": "r²SCAN+D4", "program": "our DFT code", "qualified_as": {"net spin moment": "in its own antiferromagnetic order"}, "values": {"magnetic order": "antiferromagnetic", "net spin moment": 0.0, "spin moment of Gd": 6.9, "spin moment of Fe": 3.94}, "volume_above_measured_percent": 0.9, "vCPU_hours": 1.2, "longest_run": "Our DFT code, r²SCAN+D4 single point with band energies (40 atoms, 108 k-points, bands at 43 k-points, spin-polarised): 67 s on 16 vCPUs (Intel Xeon)"}, {"method": "r²SCAN+rVV10", "program": "our DFT code", "qualified_as": {"net spin moment": "in its own antiferromagnetic order"}, "values": {"magnetic order": "antiferromagnetic", "net spin moment": 0.0, "spin moment of Gd": 6.9, "spin moment of Fe": 3.94}, "volume_above_measured_percent": 0.8, "vCPU_hours": 1.1, "longest_run": "Our DFT code, r²SCAN+rVV10 single point with band energies (40 atoms, 108 k-points, bands at 43 k-points, spin-polarised): 72 s on 16 vCPUs (Intel Xeon)"}], "functionals with a Hubbard U": [{"method": "PBE+U", "program": "our DFT code", "qualified_as": {"net spin moment": "in its own antiferromagnetic order"}, "values": {"magnetic order": "antiferromagnetic", "net spin moment": 0.0, "spin moment of Gd": 6.83, "spin moment of Fe": 3.95}, "volume_above_measured_percent": 5.1, "vCPU_hours": 0.98, "longest_run": "Our DFT code, PBE+U single point with band energies (40 atoms, 108 k-points, bands at 43 k-points, spin-polarised): 69 s on 16 vCPUs (Intel Xeon)"}, {"method": "r²SCAN+U", "program": "our DFT code", "qualified_as": {"net spin moment": "in its own antiferromagnetic order"}, "values": {"magnetic order": "antiferromagnetic", "net spin moment": 0.0, "spin moment of Gd": 6.9, "spin moment of Fe": 4.04}, "volume_above_measured_percent": 2.0, "vCPU_hours": 1.3, "longest_run": "Our DFT code, r²SCAN+U single point with band energies (40 atoms, 108 k-points, bands at 43 k-points, spin-polarised): 58 s on 16 vCPUs (AMD EPYC)"}, {"method": "PBEsol with its own U and V", "program": "our DFT code", "structure_from": "r²SCAN+U", "calculation": "linear response for U and V", "magnetic_order_of_its_ground_state": "antiferromagnetic", "values": {"spin moment of Gd": 6.84}, "vCPU_hours": 12, "longest_run": "Our DFT code, PBEsol+U+V self-consistent Hubbard parameters by DFPT with ground states and bands (40 atoms, 4 k-points, 4-point q-mesh, spin-polarised): 12 min on 60 vCPUs (AMD EPYC)"}, {"method": "r²SCAN with its own U and V", "program": "our DFT code", "structure_from": "r²SCAN+U", "calculation": "linear response for U and V in r²SCAN", "magnetic_order_of_its_ground_state": "antiferromagnetic", "values": {"spin moment of Gd": 6.9}, "vCPU_hours": 63, "longest_run": "Our DFT code, r²SCAN+U+V self-consistent Hubbard parameters by finite-difference linear response in the cell and a supercell, with ground states and bands (320 atoms, 1 k-point, spin-polarised): 63 min on 60 vCPUs (AMD EPYC)"}], "hybrid functionals": [{"method": "B3LYP", "program": "our DFT code", "qualified_as": {"net spin moment": "in its own antiferromagnetic order"}, "values": {"magnetic order": "antiferromagnetic", "net spin moment": 0.0, "spin moment of Gd": 6.9, "spin moment of Fe": 4.03}, "volume_above_measured_percent": 3.9, "vCPU_hours": 6.4, "longest_run": "Our DFT code, B3LYP single point (40 atoms, 16 k-points, spin-polarised): 5.3 min on 16 vCPUs (Intel Xeon)"}, {"method": "HSE06", "program": "our DFT code", "qualified_as": {"net spin moment": "in its own antiferromagnetic order"}, "values": {"magnetic order": "antiferromagnetic", "net spin moment": 0.0, "spin moment of Gd": 6.91, "spin moment of Fe": 4.07}, "volume_above_measured_percent": 1.5, "vCPU_hours": 4.7, "longest_run": "Our DFT code, HSE06 single point (40 atoms, 16 k-points, spin-polarised): 3.0 min on 16 vCPUs (AMD EPYC)"}, {"method": "HSE06+D3", "program": "our DFT code", "qualified_as": {"net spin moment": "in its own antiferromagnetic order"}, "values": {"magnetic order": "antiferromagnetic", "net spin moment": 0.0, "spin moment of Gd": 6.9, "spin moment of Fe": 4.06}, "volume_above_measured_percent": 0.1, "vCPU_hours": 5.1, "longest_run": "Our DFT code, HSE06+D3 single point (40 atoms, 16 k-points, spin-polarised): 4.1 min on 16 vCPUs (AMD EPYC)"}, {"method": "HSEsol", "program": "our DFT code", "qualified_as": {"net spin moment": "in its own antiferromagnetic order"}, "values": {"magnetic order": "antiferromagnetic", "net spin moment": 0.0, "spin moment of Gd": 6.9, "spin moment of Fe": 4.04}, "volume_above_measured_percent": -0.8, "vCPU_hours": 17, "longest_run": "Our DFT code, HSEsol relaxation (40 atoms, 16 k-points, spin-polarised, 5 steps): 22 min on 16 vCPUs (Intel Xeon)"}, {"method": "PBE0", "program": "our DFT code", "qualified_as": {"net spin moment": "in its own antiferromagnetic order"}, "values": {"magnetic order": "antiferromagnetic", "net spin moment": 0.0, "spin moment of Gd": 6.91, "spin moment of Fe": 4.07}, "volume_above_measured_percent": 1.5, "vCPU_hours": 6.3, "longest_run": "Our DFT code, PBE0 single point (40 atoms, 16 k-points, spin-polarised): 6.1 min on 16 vCPUs (Intel Xeon)"}, {"method": "r²SCAN0", "program": "our DFT code", "qualified_as": {"net spin moment": "in its own antiferromagnetic order"}, "values": {"magnetic order": "antiferromagnetic", "net spin moment": 0.0, "spin moment of Gd": 6.93, "spin moment of Fe": 4.14}, "volume_above_measured_percent": 0.0, "vCPU_hours": 8.2, "longest_run": "Our DFT code, r²SCAN0 single point (40 atoms, 16 k-points, spin-polarised): 7.5 min on 16 vCPUs (Intel Xeon)"}, {"method": "r²SCANh", "program": "our DFT code", "qualified_as": {"net spin moment": "in its own antiferromagnetic order"}, "values": {"magnetic order": "antiferromagnetic", "net spin moment": 0.0, "spin moment of Gd": 6.92, "spin moment of Fe": 4.04}, "volume_above_measured_percent": 0.9, "vCPU_hours": 5.2, "longest_run": "Our DFT code, r²SCANh single point (40 atoms, 16 k-points, spin-polarised): 4.4 min on 16 vCPUs (AMD EPYC)"}]}, "without_a_value": [{"methods": ["SCAN in VASP"], "why": "Our set-up doesn't run it."}, {"methods": ["r²SCAN in ABINIT"], "why": "It gave no result. The electrons did not reach self-consistency."}, {"methods": ["revTPSS in VASP"], "why": "Our set-up doesn't run it."}, {"methods": ["MS2 in VASP"], "why": "Our set-up doesn't run it."}, {"methods": ["r²SCAN-L in VASP"], "why": "Our set-up doesn't run it."}, {"methods": ["OFR2 in VASP"], "why": "Our set-up doesn't run it."}]}